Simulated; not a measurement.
{"series": "Core levels after adsorption of CH3 on Ru(0001)", "what_changes": "how the surface is ended", "about": "These values are gathered from the members' own records, and the series may have further members that aren't given here. A pair of members is compared in the methods that have both. The methods disagree on it if two put it in opposite orders, each by more than any stated margin, and it's otherwise too close to tell if one is within that margin. Signs are counted likewise. A percentage is null where the mean size is within the margin. Agreement between methods doesn't show that they're right.", "quantities": [{"quantity": "C 1s binding energy from the Fermi level, in eV", "methods_and_checks": ["Plane-wave PAW DFT in VASP 6.6.1, as the difference of total energies with and without a core hole, corrected on a surface for the hole's periodic images. Each functional takes the same structure, which r²SCAN+rVV10 in our DFT code relaxed, mostly from a learned potential's proposal. Each element's binding energies are tied to one measured line, so the functionals' agreement on their size shows little, and it's their changes between members that test them. The runs have a frozen core, and on our test molecules r²SCAN's 2p shifts of Al, Si, P and S were on average 6 to 7% larger than all-electron PySCF's, by up to 0.6 eV, and some metals' were off by as large a share or more. A small shift whose initial- and final-state parts nearly cancel can be off by a larger one. A member with unlike atoms of an element gives the sort that its note names. Unless the quantity names an element, that atom can be of another element from one member to the next, as the one that binds comes first. Outside metals each face has its own zero, its vacuum level, so a change of binding energy between faces includes that of their potentials, and spectra wouldn't show it as it stands. Members can differ in their site and coverage, and their own records have the known errors."], "members": [{"member": "bare Ru(0001)", "note": "1s of C in CH3, bonded to 3 H, and to 3 Ru of the surface", "r²SCAN": 284.09, "RPBE": 284.18, "PBEsol": 284.22}, {"member": "Ru(0001), with a full layer of H in fcc hollows", "note": "1s of C in CH3, bonded to 3 H, and to Ru of the surface", "r²SCAN": 282.68, "RPBE": 282.8, "PBEsol": 282.85}, {"member": "Ru(0001), with a quarter layer of O in hcp hollows (2×2)", "note": "1s of C in CH3, bonded to 3 H, and to 3 Ru of the surface", "r²SCAN": 283.85, "RPBE": 283.95, "PBEsol": 284.01}], "agreement": {"margin": 0.1, "all methods": {"on_each_member's_sign": {"agree": 3, "disagree": 0}, "on_each_pair's_order": {"agree": 3, "disagree": 0}}, "RPBE against r²SCAN": {"on_each_member's_sign": {"agree": 3, "disagree": 0}, "on_each_pair's_order": {"agree": 3, "disagree": 0}, "mean_difference": 0.103, "mean_absolute_difference_as_percent_of_the_mean_size": 0.0, "mean_absolute_difference_in_changes_between_members_as_percent_of_their_mean_size": 2.1}, "PBEsol against r²SCAN": {"on_each_member's_sign": {"agree": 3, "disagree": 0}, "on_each_pair's_order": {"agree": 3, "disagree": 0}, "mean_difference": 0.153, "mean_absolute_difference_as_percent_of_the_mean_size": 0.1, "mean_absolute_difference_in_changes_between_members_as_percent_of_their_mean_size": 2.8}}}, {"quantity": "shift from the substrate's own line, of a surface atom that the species has changed, in eV", "methods_and_checks": ["Plane-wave PAW DFT in VASP 6.6.1, as the difference of total energies with and without a core hole, corrected on a surface for the hole's periodic images. Each functional takes the same structure, which r²SCAN+rVV10 in our DFT code relaxed, mostly from a learned potential's proposal. Each element's binding energies are tied to one measured line, so the functionals' agreement on their size shows little, and it's their changes between members that test them. The runs have a frozen core, and on our test molecules r²SCAN's 2p shifts of Al, Si, P and S were on average 6 to 7% larger than all-electron PySCF's, by up to 0.6 eV, and some metals' were off by as large a share or more. A small shift whose initial- and final-state parts nearly cancel can be off by a larger one. A member with unlike atoms of an element gives the sort that its note names. Unless the quantity names an element, that atom can be of another element from one member to the next, as the one that binds comes first. Outside metals each face has its own zero, its vacuum level, so a change of binding energy between faces includes that of their potentials, and spectra wouldn't show it as it stands. Members can differ in their site and coverage, and their own records have the known errors."], "members": [{"member": "bare Ru(0001)", "note": "3d5/2 of surface Ru bonded to 9 Ru, and to C of the species", "r²SCAN": -0.22, "RPBE": -0.21, "PBEsol": -0.19}, {"member": "Ru(0001), with a full layer of H in fcc hollows", "note": "3d5/2 of surface Ru bonded to 3 H and 9 Ru, and to C of the species", "r²SCAN": -0.1, "RPBE": -0.09, "PBEsol": -0.12}, {"member": "Ru(0001), with a quarter layer of O in hcp hollows (2×2)", "note": "3d5/2 of surface Ru bonded to O and 9 Ru, and to C of the species", "r²SCAN": 0.15, "RPBE": 0.13, "PBEsol": 0.14}], "agreement": {"margin": 0.1, "all methods": {"on_each_member's_sign": {"agree": 2, "disagree": 0, "too_close_to_tell": 1}, "on_each_pair's_order": {"agree": 2, "disagree": 0, "too_close_to_tell": 1}}, "RPBE against r²SCAN": {"on_each_member's_sign": {"agree": 2, "disagree": 0, "too_close_to_tell": 1}, "on_each_pair's_order": {"agree": 3, "disagree": 0}, "mean_difference": 0.0, "mean_absolute_difference_as_percent_of_the_mean_size": 8.5, "mean_absolute_difference_in_changes_between_members_as_percent_of_their_mean_size": 8.1}, "PBEsol against r²SCAN": {"on_each_member's_sign": {"agree": 2, "disagree": 0, "too_close_to_tell": 1}, "on_each_pair's_order": {"agree": 2, "disagree": 0, "too_close_to_tell": 1}, "mean_difference": 0.0, "mean_absolute_difference_as_percent_of_the_mean_size": 12.8, "mean_absolute_difference_in_changes_between_members_as_percent_of_their_mean_size": 13.5}}}]}